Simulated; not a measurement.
{"formula": "CaAl2O4", "space_group": "Pnma", "property": "barrier to an ion's migration", "of": {"ion": "Ca", "charge": 2, "mechanism": "vacancy", "path": "the easiest"}, "method": {"name": "HSE06 in a supercell, on paths from nudged elastic bands in the learned potential PET-MAD", "program": "The DFT code, with UPET 0.3.1 and ASE 3.30 for the paths", "known_error": "In our tests on 21 barriers of charged defects in insulators, nearly all of them vacancies, HSE06 missed the measured one by 0.16 eV on average and was too low in 17, where r²SCAN missed by 0.13 eV."}, "notes": ["The barrier is the least energy, above the lowest form of one isolated vacancy, at which the hops that were found join into an endless path. The energy to make the vacancy, its binding to other defects, and zero-point motion are left out.", "The supercell has 84 atoms and repeats every 8.6 Å, with the crystal's lattice held. The vacancy is made by removing Ca²⁺, against a uniform background charge, so no polaron goes with it. The lattice is r²SCAN's, and HSE06's own could give another barrier. The potential has no notion of charge, so its own energies may be those of another charge.", "The potential's own figures come from structures that the learned potential PET-MAD relaxed and DFT didn't. The potential was trained on r²SCAN, and has no notion of charge.", "HSE06 samples the supercell's whole zone with one special k-point.", "Within one search, any second potential only recalculates the energies, with no atom moved, and its figures aren't given here.", "The search follows a limited number of forms and hops, and can miss a lower path.", "Fixed settings of the search for hops, unless a run says otherwise: BFGS relaxes the defect's forms to 0.015 eV/Å or for 150 steps, whichever comes first. Each hop is first relaxed halfway along, in up to 5 of the roomiest ways past the atoms in between. Only hops that may bear on a barrier, and a few more, get a band, by one of those ways. Another way gets one only if its middle lies below that band's top, so a lower way can be missed. A band starts with 5 to 9 images between its ends, and has springs of 1 eV/Å² and the improved tangent. FIRE moves it to 0.3 eV/Å or for 25 steps, and then, with its top image climbing and looser limits for the others, to 0.04 eV/Å or for 80 steps. A band that passes a resting place is split there. A top image that hasn't settled is then moved on its own, by BFGS. A hop is given up if its ends relax to other places, if over 0.12 eV/Å is left on its top image, or if an atom jumps over 2.2 Å between images. In a larger cell BFGS relaxes each form and saddle to 0.01 eV/Å or for 110 steps, with a saddle kept from moving along its unstable mode, or along its band if none is found. It counts as lost there if its fastest atom's distance to one of its 4 nearest neighbours changes by over 0.3 Å. Any band still running 120 minutes into the search is stopped, and so is any relaxation at 180 minutes.", "Fixed settings of the denser bands in PET-MAD: up to 12 hops that still have no saddle, and may decide the easiest path or the barrier that was asked for, get such bands from two starts, and keep the lower. Those have 7 to 35 images between their ends, whatever number the run has set, and springs of 5 eV/Å². FIRE moves them whole for up to 250 steps, and only then do their top images climb, by BFGS. They are given up 220 minutes into the search, and in this potential the search's other two limits on time are 180 minutes longer than usual.", "Fixed settings of DFT's correction of a hop: it takes up to 10 quasi-Newton steps, which start from the potential's force constants and move no atom over 0.2 Å. They end once the next is predicted to change the energy by under 0.02 eV, or 0.06 after the last that is allowed, and that change is added. A saddle whose first forces reach 0.15 eV/Å (rms) is also tested by a step off it, if any step is left. HSE06 takes its own such steps after the semilocal functional's, from that one's geometry and force constants wherever it has settled the cell.", "The remaining notes are on the crystal's structure and ground state.", "The measured crystal that matches it was made under high pressure, and may be only metastable at normal pressure.", "A real form can lie above another if it is made at high pressure or temperature. DFT can also misrank two forms, as r²SCAN puts rutile above anatase, and hcp Co above bcc.", "The gap in r²SCAN is typically 20 to 30% too narrow, by our tests."], "caution": "Some of these results are doubtful; see the notes after them.", "values": {"barrier_eV": 1.08, "path_crosses_the_crystal": "along b", "hops_calculated_in_DFT": [{"between": "two Ca sites", "length_Å": 2.87, "direction": "along b", "saddle_above_the_lowest_form_eV": 1.08}], "neighbours_of_the_moving_ion": {"at_the_limiting_saddle": "3 O at 2.08 to 2.15 Å, 4 more O at 2.74 Å and 6 Al at 2.89 to 3.22 Å", "nearest_other_atom_there": "Al at 3.46 Å", "nearest_O_there_had_they_not_moved": "1.82 to 1.94 Å", "nearest_O_when_it_is_on_its_lattice_site": "8 at 2.31 to 2.47 Å"}, "by_the_learned_potential_alone": {"barrier_without_size_correction_eV": null, "energies_along_the_limiting_hop_without_size_correction_eV": [0.0, 0.39, 0.94, 1.15, 0.92, 0.37, 0.0], "limiting_hop_bows_by_Å": 0.2}}, "structure": {"cell": {"a": 8.907, "b": 2.867, "c": 10.314}, "sites": [["Ca", "4c", 0.2421, 0.25, 0.1559], ["Al", "4c", 0.0617, 0.25, 0.3891], ["Al", "4c", 0.0814, 0.25, 0.8973], ["O", "4c", 0.0774, 0.25, 0.5719], ["O", "4c", 0.2968, 0.25, 0.8466], ["O", "4c", 0.3857, 0.25, 0.5196], ["O", "4c", 0.4738, 0.25, 0.2845]], "relaxed_in": "r²SCAN", "starting_structure": "a measured one from the Crystallography Open Database"}, "ground_state": {"method": "r²SCAN", "program": "dft", "energy_above_hull_meV_per_atom": 32, "magnetic_order": "none"}, "notes_on_the_results": {"notes": ["The barrier isn't corrected for the strain between the defect and its periodic copies, which is often worth 0.1 eV. The potential's correction, from a cell of 168 atoms (12.4 Å), wasn't applied, since its energies shift there against each other by up to 0.26 eV, which is more than strain would explain, so the cell's size may matter more than usual. With the larger cell's energies, the potential's own barrier would go from 1.15 to 0.88 eV. No elastic band was run there, and its forms and saddles were only relaxed again, so one of them may have turned into another. By a sum over point charges, the charge's interaction with its copies makes the barrier too high by about 1.0 eV divided by the static permittivity, which wasn't calculated.", "For comparison, r²SCAN by the DFT code puts the limiting saddle 1.14 eV above the same form of the vacancy, in the same supercell, where HSE06 has 1.08.", "On the vacancy and the saddle as r²SCAN had relaxed them, HSE06 found forces of 0.03 and 0.03 eV/Å (rms), for which the change from relaxing, under 0.02 eV, was only estimated.", "Of 6 candidate hops, the potential has a finished band for 1. The search dropped 4 of the 6 beforehand, for lying over about 5 eV halfway or for sliding to another resting place. Those with no finished band include one of 5.79 Å, whose roughly relaxed middle lies at 3.80 eV.", "The potential's own barrier has no value, since the top of a hop that may decide the barrier changes from 1.15 to 0.88 eV between supercells of 84 and 168 atoms. Taken as they stand, its energies give 1.15 eV in this supercell.", "The remaining notes are on the crystal's structure and ground state.", "The crystal lies 32 meV per atom above another structure of this formula, one from the Materials Project in space group P2_1/m."]}, "run_times": {"this_property": ["HSE06 single point, 3 runs: from 13 s (28 atoms, 12 k-points) to 32 s (83 atoms, 1 k-point, charged cell) on 16 vCPUs (AMD EPYC), summing to 68 s.", "r²SCAN single point, 5 runs: from 8 s (28 atoms, 12 k-points) to 19 s (83 atoms, 1 k-point, charged cell) on 4 vCPUs, summing to 75 s.", "The learned potential PET-MAD, relaxations and nudged elastic bands for a vacancy's hops, then single points of the smaller cell in PET-OMat (83 atoms, at least 1 path, minima and saddles relaxed again with 167 atoms): 3.6 min on 16 vCPUs (AMD EPYC).", "The learned potential PET-MAD, finite-difference Hessian to precondition DFT's steps, 2 runs (83 atoms): 2.3 to 2.4 min each on 4 vCPUs (AMD EPYC).", "Together these used 1.7 vCPU-hours."]}}